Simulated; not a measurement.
{"formula": "La2CrN4", "space_group": "Pnma", "property": "electric field gradients and quadrupole couplings", "method": {"name": "r²SCAN", "program": "dft", "known_error": "In our tests on 74 crystals, 83 quadrupole couplings of various elements lay typically 10% from the measured ones, and within 25% four times in five, though small ones can be far off."}, "notes": ["The gradients are for atoms at rest. Vzz is the tensor's principal value of largest size. A coupling is the size of eQVzz/h, for the isotope's tabulated quadrupole moment Q (Stone, IAEA, INDC(NDS)-0833, 2021). A site's number counts its element's sites in the structure's order.", "The remaining notes are on the crystal's structure and ground state.", "The gap in r²SCAN is typically 20 to 30% too narrow, by our tests."], "caution": "Some of these results are doubtful; see the notes after them.", "structure": {"cell": {"a": 7.3, "b": 5.552, "c": 10.063}, "sites": [["La", "4c", 0.0169, 0.25, 0.1901], ["La", "4c", 0.3452, 0.25, 0.9242], ["Cr", "4c", 0.2745, 0.25, 0.5742], ["N", "4c", 0.0087, 0.25, 0.912], ["N", "4c", 0.2093, 0.25, 0.4086], ["N", "8d", 0.1786, 0.5026, 0.6417]], "relaxed_in": "r²SCAN", "starting_structure": "a calculated one from the Alexandria database"}, "values": {"sites": {"La1": {"Vzz_1e21_V_per_m2": -18.4, "asymmetry": 0.84, "isotope": "139La", "quadrupole_coupling_size_MHz": 91.4, "highest_NQR_line_MHz": 18.1}, "La2": {"Vzz_1e21_V_per_m2": -9.41, "asymmetry": 0.94, "isotope": "139La", "quadrupole_coupling_size_MHz": 46.8, "highest_NQR_line_MHz": 9.08}, "Cr": {"Vzz_1e21_V_per_m2": 2.42, "asymmetry": 0.93, "isotope": "53Cr", "quadrupole_coupling_size_MHz": 8.77, "highest_NQR_line_MHz": 4.98}, "N1": {"Vzz_1e21_V_per_m2": -1.83, "asymmetry": 0.56, "Vzz_axis": "towards a neighbouring Cr", "isotope": "14N", "quadrupole_coupling_size_MHz": 0.904, "highest_NQR_line_MHz": 0.805}, "N2": {"Vzz_1e21_V_per_m2": 0.84, "asymmetry": 0.71, "Vzz_axis": "along b", "isotope": "14N", "quadrupole_coupling_size_MHz": 0.416, "highest_NQR_line_MHz": 0.386}, "N3": {"Vzz_1e21_V_per_m2": -1.54, "asymmetry": 0.6, "Vzz_axis": "towards a neighbouring Cr", "isotope": "14N", "quadrupole_coupling_size_MHz": 0.76, "highest_NQR_line_MHz": 0.685}}}, "ground_state": {"method": "r²SCAN", "program": "dft", "energy_above_hull_meV_per_atom": 0, "magnetic_order": "none"}, "notes_on_the_results": {"notes": ["By Löwdin's projections, N1's p orbital along the axis of Vzz holds 1.33 electrons, and the two across it 1.35 each on average; N2's p orbital along the axis of Vzz holds 1.36 electrons, and the two across it 1.35 each on average; N3's p orbital along the axis of Vzz holds 1.34 electrons, and the two across it 1.34 each on average. These counts move charge from anions to cations, so they compare only between sites with like neighbours, and to about 0.03 electron. In our tests an imbalance of under 0.2 electron followed the gradient poorly.", "Where the asymmetry is near 1, Vzz's sign and axis say little."]}, "run_times": {"this_property": ["r²SCAN single point with electric field gradients (28 atoms, 96 k-points): 11 s on 16 vCPUs (AMD EPYC).", "r²SCAN single point (28 atoms, 96 k-points): 20 s on 16 vCPUs (AMD EPYC).", "Together these used 8.3 vCPU-minutes."]}}